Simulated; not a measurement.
{"formula": "V5NiPd4", "space_group": "P4/mmm", "property": "altermagnetism and spin splitting", "method": {"name": "r²SCAN", "program": "dft", "known_error": "Its classing of a given order agreed with a second analysis for all 137 antiferromagnets in our tests, so it is as sure as the calculated order and structure."}, "notes": ["In the calculated order, spins are opposed in all of the V1–V1 pairs at 2.69 Å and in all of the V2–V2 pairs at 2.69 Å. An element's sites are numbered as they come in the structure. The real crystal's pattern can be another.", "The remaining notes are on the crystal's structure and ground state.", "r²SCAN can give a metal moments that are too large, or that the real one lacks, and can choose the wrong order."], "structure": {"cell": {"a": 2.688, "c": 19.038}, "sites": [["V", "1a", 0, 0, 0], ["V", "2g", 0, 0, 0.2051], ["V", "2g", 0, 0, 0.4105], ["Ni", "1d", 0.5, 0.5, 0.5], ["Pd", "2h", 0.5, 0.5, 0.1026], ["Pd", "2h", 0.5, 0.5, 0.3068]], "relaxed_in": "r²SCAN", "starting_structure": "a calculated one from the Alexandria database"}, "values": {"is_altermagnet": false, "largest_spin_moment_within_a_sphere_μB": 1.3}, "ground_state": {"method": "r²SCAN", "program": "dft", "energy_above_hull_meV_per_atom": 56, "magnetic_order": "antiferromagnetic"}, "notes_on_the_results": {"notes": ["It isn't an altermagnet, since a translation takes one spin's atoms to the other's, which makes the two spins' bands the same at every k-point. None of the orders that were searched is one."]}}